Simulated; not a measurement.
{"material": "P6₄22 TaSi₂(10-10) on Fd-3m TiW(100) [bcc (100)]", "family": "joints between two conductors", "design": {"substrate": "TiW", "film": "TaSi2", "fit": 1}, "method": "One abrupt interface between two stoichiometric slabs in vacuum, at 0 K, with the film strained to the substrate. Indices are on the axes of each space group's standard setting. Each crystal was relaxed beforehand in r²SCAN+rVV10 in VASP. The learned potential PET-MAD ranked its faces and endings, and with D3 chose the arrangement, and but for magnetic metals and some other magnets set the film's thinning and inner displacements and each slab's far face, which DFT holds as they are. r²SCAN+rVV10 in our DFT code (PAW, 480 eV, dipole correction) relaxed up to 6 Å on each side of the interface, and the same atoms of each slab alone, for up to three pairs of endings. The values are those of the pair with the highest work of separation less the cost of its two cuts, which is the potential's less what the bare slabs gain in DFT.", "check_against_measurements": {"summary": "The works were compared with published values for 30 pairs. The 6 pairs of solid elements, whose values rest on estimated surface energies, were 0.27 J/m² off (root mean square), but the 24 of a metal on a carbide, nitride or boride, mostly measured as liquid drops and then raised by 28% (the median by which the solid metals' calculated surface energies exceed their liquids' measured surface tensions), were 1.3 J/m² too high on average, and their differences hardly beat predicting none (1.15 against 1.26 J/m²). The work functions of 41 faces, nearly all of elements, were 0.31 eV off, and 0.11 eV too low on average. Works between other compounds, and the distance, are unchecked. About a fifth of the library was added after this comparison: most of its magnets, ordered alloys and semimetals, every crystal of over 24 atoms, and those with Pr, Nd or a noble gas.", "properties": {"work of separation": {"bar": "missed, with an error in a change of 1.18 J/m², against a bar of 0.45 and 1.44 for predicting no change", "least_change_taken_as_resolved": "1.45 J/m²"}, "contact potential": {"bar": "missed, with an error in a change of 0.41 eV, against a bar of 0.30 and 0.82 for predicting no change", "least_change_taken_as_resolved": "0.45 eV"}}}, "warnings": ["TiW is a small ordered cell, which stands for a crystal whose mixed atoms are usually disordered.", "Nothing tests how far the two crystals would react in time, or whether this interface could be grown. Other faces, endings or oxygen contents can give very different values."], "caution": "Some of these results are doubtful; see the notes after them.", "substrate": {"formula": "TiW", "space_group": "Fd-3m", "lattice_lengths_A": [6.341, 6.341, 6.341], "face": "(100)", "cells_in_the_ending": 1, "outer_planes_before_relaxing": "TiW, TiW at 1.6 Å", "on_the_relaxed_bare_face": "each element's outermost atom lies at a depth of 0.0 Å for Ti and 0.2 Å for W", "bare_work_function_eV": 3.84}, "film": {"formula": "TaSi2", "space_group": "P6_422", "lattice_lengths_A": [4.767, 4.767, 6.553], "face": "(10-10)", "cells_in_the_ending": 1, "outer_planes_before_relaxing": "Si₂, Si at 0.7 Å, Ta₂ at 1.4 Å, Si at 2.2 Å", "on_the_relaxed_bare_face": "each element's outermost atom lies at a depth of 0.0 Å for Si and 1.3 Å for Ta", "note": "The lattice lengths are the unstrained crystal's, and the bare levels the strained film's.", "bare_work_function_eV": 4.61}, "fit": "4 cells of TaSi₂(10-10) on 6 of TiW(100), with [0001] along [001], in 120.6 Å² and 204 atoms; the film is strained by −0.2% and −3.2% in the plane and +1.0% along its normal", "values": {"work_of_separation_J_per_m2": 4.73, "shortest_distance_across_A": 2.4, "contact_potential_eV": 0.77}, "standard_errors": {}, "definitions": {"work_of_separation_J_per_m2": "The energy to part the interface into two relaxed slabs, with the film still strained.", "shortest_distance_across_A": "The shortest distance between an atom of the substrate and one of the film.", "contact_potential_eV": "The film's work function less the substrate's, on the bare faces that join."}, "search": ["the learned potential PET-MAD, with D3's dispersion, relaxed 32 placings of 2 pairs of endings, and has a work of separation of 5.08 J/m² for this one", "TiW ends, before relaxing and in one cell of its face, in TiW, TiW at 1.6 Å", "TaSi₂ ends, before relaxing and in one cell of its face, in Si₂, Si at 0.7 Å, Ta₂ at 1.4 Å, Si at 2.2 Å", "TiW's indices are on its ordered cell's axes, and its (100) is the (100) face of its parent bcc", "TaSi₂ is chiral, and the search may have laid it in either hand"], "other_endings": ["in the same DFT with TaSi₂ ending in Ta, Si₂ at 0.7 Å, Si at 1.3 Å, Ta₂ at 2.1 Å, which ranks 0.35 J/m² behind: contact potential −0.05 eV and work of separation 4.39 J/m², with a bare work function of 3.79 eV for TaSi₂ and Si–W nearest across (its joined cell's furthest atom, of Si, moved 1.49 Å; less sure, for a rearranged joined cell and the start of a reaction or of mixing)"], "bonding": "shortest distance across 2.40 Å (Si–Ti, the film's atom first); contacts within 1.17 times their covalent radii and 0.7 Å of both atoms' shortest: Si–Ti 20.7 per nm² at 2.40–3.02 Å, Si–W 19.1 per nm² at 2.42–3.04 Å, Ta–Ti 4.1 per nm² at 3.02–3.18 Å, Ta–W 1.7 per nm² at 3.11–3.20 Å", "structure": {"cell_A": [[4.484, 4.484, 0.0], [-13.452, 13.452, 0.0], [0.0, 0.0, 38.4]], "symbols": "Ti W Ti W Ti W Ti W Ti W Ti W Ti W Ti W Ti W Ti W Ti W Ti W Ti W Ti W Ti W Ti W Ti W Ti W Ti W Ti W Ti W Ti W Ti W Ti W Ti W Ti W Ti W Ti W Ti W Ti W Ti W Ti W Ti W Ti W Ti W Ti W Ti W Ti W Ti W Ti W Ti W Ti W Ti W Ti W Ti W Ti W Ti W Ti W Ta Si Si Si Ta Ta Si Si Si Ta Si Si Si Ta Ta Si Si Si Ta Si Si Si Ta Ta Si Si Si Ta Si Si Si Ta Ta Si Si Si Ta Si Si Si Ta Ta Si Si Si Ta Si Si Si Ta Ta Si Si Si Ta Si Si Si Ta Ta Si Si Si Ta Si Si Si Ta Ta Si Si Si Ta Si Si Si Ta Ta Si Si Si Ta Si Si Si Ta Ta Si Si Si Ta Si Si Si Ta Ta Si Si Si Ta Si Si Si Ta Ta Si Si Si", "substrate_atoms": 96, "positions_from_the_learned_potential_A": [[-6.72, 8.97, 7.25], [-8.97, 11.21, 7.5], [-6.73, 11.21, 8.83], [-4.48, 13.45, 8.85], [-8.97, 11.21, 10.42], [-6.73, 8.97, 10.46], [-8.97, 8.97, 12.03], [-6.73, 11.21, 12.03], [-6.72, 8.98, 13.57], [-8.99, 11.21, 13.6], [-6.76, 11.2, 15.18], [-4.52, 13.46, 15.15], [-8.99, 11.14, 16.83], [-6.73, 9.02, 16.63], [-4.65, 12.96, 18.86], [-6.79, 11.14, 18.17], [-6.72, 13.45, 7.25], [-8.97, 15.69, 7.5], [-6.73, 15.69, 8.83], [-8.97, 13.45, 8.85], [-8.97, 15.69, 10.42], [-6.73, 13.45, 10.46], [-8.97, 13.45, 12.03], [-11.21, 11.21, 12.03], [-6.75, 13.46, 13.61], [-8.97, 15.69, 13.62], [-6.72, 15.69, 15.24], [-8.97, 13.44, 15.22], [-8.97, 15.68, 16.74], [-6.74, 13.42, 16.78], [-8.8, 13.41, 18.72], [-11.14, 11.27, 18.31], [-2.24, 4.48, 7.25], [-4.48, 6.73, 7.5], [-2.24, 6.72, 8.83], [0.0, 8.97, 8.85], [-4.49, 6.73, 10.42], [-2.24, 4.48, 10.46], [-4.48, 4.48, 12.03], [-2.24, 6.73, 12.03], [-2.24, 4.49, 13.63], [-4.44, 6.74, 13.6], [-2.17, 6.76, 15.24], [-4.44, 4.51, 15.23], [-4.36, 6.84, 16.75], [-2.24, 4.49, 16.84], [-4.37, 4.71, 18.31], [-2.13, 6.8, 18.59], [-2.24, 8.97, 7.25], [-4.48, 11.21, 7.5], [-2.24, 11.21, 8.83], [-4.48, 8.97, 8.85], [-4.49, 11.21, 10.42], [-2.24, 8.97, 10.46], [-4.48, 8.97, 12.03], [-2.24, 11.21, 12.03], [-2.2, 8.97, 13.61], [-4.48, 11.22, 13.58], [-6.67, 6.77, 15.14], [-4.42, 9.0, 15.15], [-4.48, 11.27, 16.64], [-2.19, 9.04, 16.76], [-4.52, 9.2, 18.32], [-6.65, 6.93, 18.11], [-11.2, 13.45, 7.25], [-0.0, 2.24, 7.5], [-11.21, 15.69, 8.83], [-8.97, 17.93, 8.85], [-0.0, 2.24, 10.42], [-11.21, 13.45, 10.46], [0.0, 0.0, 12.03], [2.24, 2.24, 12.03], [-11.21, 13.45, 13.61], [-0.03, 2.24, 13.61], [2.22, 2.23, 15.19], [4.44, 4.48, 15.19], [-0.11, 2.23, 16.7], [-11.19, 13.46, 16.75], [-0.15, 0.2, 18.27], [2.19, 2.21, 18.2], [2.25, 4.48, 7.25], [-0.0, 6.73, 7.5], [2.24, 6.72, 8.83], [0.0, 4.48, 8.85], [-0.0, 6.73, 10.42], [2.24, 4.48, 10.46], [0.0, 4.48, 12.03], [2.24, 6.73, 12.03], [2.21, 4.48, 13.61], [0.0, 6.73, 13.62], [2.17, 6.71, 15.24], [-0.05, 4.49, 15.22], [-0.0, 6.75, 16.89], [2.16, 4.46, 16.78], [-0.07, 4.32, 18.29], [2.04, 6.52, 18.61], [0.29, 7.77, 31.15], [-1.85, 4.04, 30.85], [-2.06, 7.01, 30.85], [1.97, 6.08, 30.2], [-3.54, 5.59, 29.35], [-0.37, 5.45, 29.35], [0.29, 7.76, 28.53], [-2.03, 7.09, 27.98], [-1.89, 3.95, 27.98], [-1.39, 9.44, 27.25], [-3.5, 5.58, 26.63], [-0.41, 5.46, 26.63], [0.29, 7.76, 25.98], [-1.86, 3.94, 25.21], [-2.05, 7.11, 25.22], [-1.4, 9.44, 24.48], [-0.31, 5.4, 23.79], [-3.58, 5.66, 23.84], [0.31, 7.77, 23.1], [-1.79, 3.89, 22.44], [-2.05, 7.11, 22.46], [2.06, 6.17, 21.64], [-3.54, 5.56, 21.21], [-0.31, 5.41, 21.03], [0.13, 7.67, 20.18], [-2.06, 9.22, 19.4], [-2.12, 4.31, 19.55], [3.65, 4.4, 31.15], [-11.94, 14.13, 30.85], [1.31, 3.65, 30.85], [-8.12, 16.17, 30.2], [-0.18, 2.23, 29.35], [-10.46, 15.54, 29.35], [3.65, 4.4, 28.53], [1.34, 3.73, 27.98], [-11.98, 14.04, 27.98], [1.97, 6.08, 27.25], [-0.13, 2.21, 26.63], [-10.5, 15.55, 26.63], [3.65, 4.4, 25.98], [-11.95, 14.03, 25.21], [1.31, 3.74, 25.22], [1.99, 6.09, 24.44], [-10.41, 15.5, 23.84], [-0.2, 2.32, 23.75], [3.67, 4.42, 23.2], [-11.89, 13.97, 22.5], [1.31, 3.84, 22.48], [-8.13, 16.14, 21.99], [-0.05, 2.43, 20.86], [-10.49, 15.51, 21.16], [3.99, 4.41, 20.7], [1.84, 4.15, 19.75], [-11.42, 13.56, 19.49], [-6.44, 14.49, 31.15], [-8.58, 10.77, 30.85], [-8.78, 13.73, 30.85], [-4.76, 12.81, 30.2], [-10.27, 12.31, 29.35], [-7.09, 12.18, 29.35], [-6.44, 14.49, 28.53], [-8.75, 13.82, 27.98], [-8.61, 10.68, 27.98], [-8.12, 16.17, 27.25], [-10.22, 12.3, 26.63], [-7.14, 12.19, 26.63], [-6.44, 14.49, 25.98], [-8.58, 10.66, 25.21], [-8.78, 13.83, 25.22], [-8.12, 16.17, 24.5], [-7.07, 12.12, 23.82], [-10.31, 12.38, 23.86], [-6.45, 14.48, 23.17], [-8.55, 10.57, 22.51], [-8.82, 13.86, 22.5], [-4.78, 12.83, 21.75], [-10.24, 12.27, 21.25], [-7.18, 12.16, 21.15], [-6.59, 14.41, 20.37], [-8.89, 15.88, 19.3], [-8.84, 10.9, 19.55], [-3.07, 11.13, 31.15], [-5.21, 7.4, 30.85], [-5.42, 10.37, 30.85], [-1.4, 9.45, 30.2], [-6.9, 8.95, 29.35], [-3.73, 8.82, 29.35], [-3.08, 11.13, 28.53], [-5.39, 10.46, 27.98], [-5.25, 7.31, 27.98], [-4.76, 12.81, 27.25], [-6.86, 8.94, 26.63], [-3.78, 8.83, 26.63], [-3.07, 11.13, 25.98], [-5.22, 7.3, 25.21], [-5.42, 10.47, 25.22], [-4.76, 12.81, 24.47], [-3.69, 8.74, 23.82], [-6.97, 9.0, 23.79], [-3.1, 11.12, 23.14], [-5.23, 7.23, 22.47], [-5.5, 10.52, 22.57], [-1.43, 9.42, 21.93], [-6.93, 9.05, 20.99], [-3.78, 8.77, 21.17], [-3.12, 11.17, 20.4], [-5.34, 10.77, 20.08], [-4.57, 6.99, 19.44]], "relaxed_positions_A": [[-6.72, 8.97, 7.25], [-8.97, 11.21, 7.5], [-6.73, 11.21, 8.83], [-4.48, 13.45, 8.85], [-8.97, 11.21, 10.42], [-6.73, 8.97, 10.46], [-8.97, 8.97, 12.03], [-6.73, 11.21, 12.03], [-6.72, 8.97, 13.58], [-8.98, 11.21, 13.61], [-6.76, 11.2, 15.2], [-4.51, 13.45, 15.16], [-9.0, 11.14, 16.84], [-6.74, 9.02, 16.67], [-4.73, 12.94, 18.95], [-6.79, 11.14, 18.22], [-6.72, 13.45, 7.25], [-8.97, 15.69, 7.5], [-6.73, 15.69, 8.83], [-8.97, 13.45, 8.85], [-8.97, 15.69, 10.42], [-6.73, 13.45, 10.46], [-8.97, 13.45, 12.03], [-11.21, 11.21, 12.03], [-6.74, 13.45, 13.62], [-8.96, 15.7, 13.61], [-6.71, 15.7, 15.22], [-8.95, 13.44, 15.22], [-8.93, 15.68, 16.76], [-6.73, 13.43, 16.78], [-8.68, 13.39, 18.76], [-11.13, 11.3, 18.35], [-2.24, 4.48, 7.25], [-4.48, 6.73, 7.5], [-2.24, 6.72, 8.83], [0.0, 8.97, 8.85], [-4.49, 6.73, 10.42], [-2.24, 4.48, 10.46], [-4.48, 4.48, 12.03], [-2.24, 6.73, 12.03], [-2.25, 4.48, 13.64], [-4.44, 6.74, 13.6], [-2.17, 6.75, 15.24], [-4.45, 4.51, 15.25], [-4.36, 6.84, 16.79], [-2.24, 4.49, 16.82], [-4.37, 4.7, 18.3], [-2.12, 6.75, 18.66], [-2.24, 8.97, 7.25], [-4.48, 11.21, 7.5], [-2.24, 11.21, 8.83], [-4.48, 8.97, 8.85], [-4.49, 11.21, 10.42], [-2.24, 8.97, 10.46], [-4.48, 8.97, 12.03], [-2.24, 11.21, 12.03], [-2.21, 8.97, 13.63], [-4.48, 11.22, 13.58], [-6.68, 6.77, 15.16], [-4.42, 9.0, 15.17], [-4.49, 11.3, 16.67], [-2.21, 9.05, 16.75], [-4.52, 9.18, 18.32], [-6.67, 6.91, 18.14], [-11.2, 13.45, 7.25], [-0.0, 2.24, 7.5], [-11.21, 15.69, 8.83], [-8.97, 17.93, 8.85], [-0.0, 2.24, 10.42], [-11.21, 13.45, 10.46], [0.0, 0.0, 12.03], [2.24, 2.24, 12.03], [-11.19, 13.45, 13.63], [-0.02, 2.23, 13.59], [2.24, 2.22, 15.2], [4.47, 4.48, 15.19], [-0.07, 2.2, 16.7], [-11.16, 13.45, 16.76], [-0.14, 0.23, 18.29], [2.23, 2.22, 18.19], [2.25, 4.48, 7.25], [-0.0, 6.73, 7.5], [2.24, 6.72, 8.83], [0.0, 4.48, 8.85], [-0.0, 6.73, 10.42], [2.24, 4.48, 10.46], [0.0, 4.48, 12.03], [2.24, 6.73, 12.03], [2.22, 4.49, 13.62], [0.01, 6.73, 13.61], [2.18, 6.7, 15.23], [-0.04, 4.49, 15.22], [-0.02, 6.75, 16.92], [2.17, 4.46, 16.77], [-0.09, 4.27, 18.28], [2.06, 6.52, 18.56], [0.27, 7.75, 31.27], [-1.87, 4.02, 30.98], [-2.08, 6.99, 30.97], [1.95, 6.06, 30.32], [-3.56, 5.57, 29.47], [-0.39, 5.43, 29.47], [0.27, 7.75, 28.65], [-2.05, 7.07, 28.1], [-1.91, 3.93, 28.1], [-1.41, 9.42, 27.37], [-3.52, 5.56, 26.75], [-0.43, 5.45, 26.75], [0.27, 7.74, 26.1], [-1.88, 3.92, 25.34], [-2.07, 7.09, 25.34], [-1.42, 9.42, 24.56], [-0.35, 5.38, 23.87], [-3.6, 5.64, 23.92], [0.29, 7.75, 23.2], [-1.81, 3.86, 22.52], [-2.1, 7.12, 22.56], [2.03, 6.12, 21.81], [-3.54, 5.55, 21.26], [-0.37, 5.41, 21.11], [0.13, 7.64, 20.19], [-2.07, 9.19, 19.39], [-2.13, 4.28, 19.58], [3.63, 4.38, 31.27], [-11.96, 14.11, 30.98], [1.29, 3.63, 30.97], [-8.14, 16.15, 30.32], [-0.2, 2.21, 29.47], [-10.48, 15.52, 29.47], [3.63, 4.38, 28.65], [1.32, 3.71, 28.1], [-12.0, 14.02, 28.1], [1.95, 6.06, 27.37], [-0.15, 2.19, 26.75], [-10.52, 15.53, 26.75], [3.63, 4.38, 26.1], [-11.97, 14.01, 25.34], [1.29, 3.72, 25.34], [1.95, 6.07, 24.53], [-10.44, 15.47, 23.93], [-0.22, 2.31, 23.84], [3.65, 4.4, 23.29], [-11.9, 13.95, 22.57], [1.27, 3.84, 22.57], [-8.13, 16.13, 22.04], [-0.06, 2.41, 20.94], [-10.52, 15.55, 21.22], [3.92, 4.44, 20.71], [1.78, 4.14, 19.77], [-11.36, 13.6, 19.49], [-6.46, 14.47, 31.27], [-8.6, 10.75, 30.98], [-8.8, 13.72, 30.97], [-4.78, 12.79, 30.32], [-10.29, 12.3, 29.47], [-7.11, 12.16, 29.47], [-6.46, 14.47, 28.65], [-8.77, 13.8, 28.1], [-8.63, 10.66, 28.1], [-8.14, 16.15, 27.37], [-10.24, 12.28, 26.75], [-7.16, 12.17, 26.75], [-6.46, 14.47, 26.1], [-8.6, 10.64, 25.34], [-8.8, 13.81, 25.34], [-8.14, 16.15, 24.59], [-7.09, 12.1, 23.92], [-10.34, 12.36, 23.94], [-6.47, 14.47, 23.26], [-8.57, 10.54, 22.6], [-8.86, 13.88, 22.59], [-4.79, 12.81, 21.85], [-10.24, 12.25, 21.29], [-7.22, 12.15, 21.22], [-6.56, 14.4, 20.41], [-8.89, 15.89, 19.34], [-8.85, 10.87, 19.58], [-3.09, 11.11, 31.27], [-5.23, 7.38, 30.98], [-5.44, 10.35, 30.97], [-1.42, 9.43, 30.32], [-6.92, 8.93, 29.47], [-3.75, 8.8, 29.47], [-3.1, 11.11, 28.65], [-5.41, 10.44, 28.1], [-5.27, 7.29, 28.1], [-4.78, 12.79, 27.37], [-6.88, 8.92, 26.75], [-3.8, 8.81, 26.75], [-3.09, 11.11, 26.1], [-5.24, 7.28, 25.34], [-5.44, 10.45, 25.34], [-4.79, 12.79, 24.56], [-3.71, 8.71, 23.9], [-6.97, 8.99, 23.88], [-3.11, 11.1, 23.23], [-5.23, 7.2, 22.55], [-5.53, 10.53, 22.64], [-1.42, 9.4, 21.99], [-6.93, 9.03, 21.07], [-3.8, 8.76, 21.22], [-3.12, 11.17, 20.44], [-5.35, 10.74, 20.12], [-4.58, 6.98, 19.47]], "largest_force_eV_per_A": 0.071}, "notes_on_the_results": {"warnings": ["The joined cell has rearranged, moving an atom of Si in TaSi₂ by 2.2 Å, and another search could end elsewhere."]}, "run_times": ["structure search with the learned potential PET-MAD and D3 (204 atoms): 463 s on 16 vCPUs (AMD EPYC).", "r²SCAN+rVV10 relaxation of a slab in our DFT code, 5 runs (96 to 204 atoms): 231 to 1,617 s each on 16 vCPUs (AMD EPYC).", "r²SCAN+rVV10 single point of a slab in our DFT code, 2 runs (204 atoms): 222 to 263 s each on 60 vCPUs (AMD EPYC).", "r²SCAN+rVV10 single point of a slab in our DFT code, 3 runs (96 to 108 atoms): 107 to 135 s each on 16 vCPUs (AMD EPYC)."]}